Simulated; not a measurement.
{"material": "amorphous In₉₀Zn₁₀ oxide", "family": "amorphous oxide semiconductors", "design": {"base": "In", "second": "Zn", "second_percent": 10, "third": null, "third_percent": 0, "fourth": null, "fourth_percent": 0}, "nominal_atomic_percent": {"In": 36.73, "O": 59.18, "Zn": 4.08}, "method": "One cell of this glass, which learned potentials quenched from the melt and DFT then relaxed. One cell's values scatter about the glass's. Springs kept the hot anions from pairing. So fast a quench leaves more disorder than a real glass has, and the composition may really crystallise or unmix. VASP then calculated the cells in r²SCAN+rVV10 at one k-point, without spin. A cell counts as relaxed if no force is over 0.15 eV/Å. A learned potential proposes how the ions follow a strain or a field, and directions in which it slides are pinned. That can leave one cell's modulus a fifth too high. The moduli are Voigt's averages, an upper bound. Neighbours are counted within 1.32 times the cation's usual distance to its three nearest anions, and their means are over the cations. The mean bond length averages each kind of bond's median. The formation energy is from the elements' crystals and molecules, whose runs had their own cutoff and k-meshes, with no correction. The electrons' responses are plain r²SCAN's. The spectrum is of independent electrons on a finer mesh, with the empty bands raised by HSE06's shift. Tauc's line is fitted where α is 30,000 to 200,000 per cm, and no gap is given where it ends well below the cells' lowest transitions. The index is at 633 nm, from ε∞ in a finite field, with that spectrum's dispersion.", "check_against_measurements": {"summary": "Against measurements on dense films and bulk glasses of oxides and oxynitrides, this method's mean error, and its root-mean-square error in a change, were: density 1% low and 5% (45 cases); Young's modulus 18% low and 21% (29 cases); index 1% high and 3% (34 cases); dielectric constant κ 3% low and 37% (76 cases); Tauc gap 13% low and 23% (31 cases, and 1 with no value). Over amorphous materials of all sorts, they were 1% high and 2% for 50 bond lengths, and 1% high and 13% for 53 coordination numbers. No formation energy or thermal conductivity was compared.", "properties": {"density": {"bar": "met", "least_change_taken_as_resolved": "12%"}, "Young's modulus": {"bar": "missed, with an error in a change of 21% (23% among films), against a bar of 11% and 64% for predicting no change", "least_change_taken_as_resolved": "26%"}, "refractive index": {"bar": "missed, with an error in a change of 4.1% among films, against a bar of 3.5% and 19% for predicting no change", "least_change_taken_as_resolved": "7%"}, "dielectric constant κ": {"bar": "missed, with an error in a change of 37% (45% among films), against a bar of 15% and 90% for predicting no change", "least_change_taken_as_resolved": "57%"}, "mean bond length": {"bar": "missed, with an error in a change of 2.7% among films, against a bar of 2% and 22% for predicting no change", "least_change_taken_as_resolved": "4%"}, "mean coordination number": {"bar": "missed, with an error in a change of 13% (15% among films), against a bar of 10% and 69% for predicting no change", "least_change_taken_as_resolved": "17%"}}}, "atoms_in_the_cell": {"In": 36, "O": 58, "Zn": 4}, "density_g_per_cm3": 6.774, "youngs_modulus_gpa": 95.71, "mean_coordination": 5.6, "mean_bond_length_angstrom": 2.151, "formation_energy_ev_per_atom": -1.746, "bulk_modulus_gpa": 80.015, "shear_modulus_gpa": 36.793, "failures": [], "structure_from_the_learned_potential": {"cubic_cell_side_angstrom": 10.973, "positions_angstrom": {"In": [[0.937, 9.022, 7.843], [3.446, 3.161, 5.441], [6.032, 8.625, 3.83], [3.506, 9.695, 10.206], [9.169, 8.444, 5.898], [1.356, 9.652, 1.866], [6.306, 7.647, 7.045], [10.793, 6.908, 2.574], [9.322, 1.345, 8.2], [7.87, 7.725, 0.655], [0.639, 3.9, 8.248], [9.217, 6.628, 8.449], [6.992, 10.052, 8.967], [1.769, 4.102, 2.246], [6.781, 10.882, 0.949], [1.592, 6.796, 10.162], [2.864, 8.906, 4.697], [9.937, 1.77, 1.623], [3.783, 6.976, 1.498], [7.284, 2.949, 10.123], [3.745, 0.622, 2.881], [4.622, 5.846, 4.419], [1.569, 1.622, 10.663], [3.343, 6.651, 7.36], [0.616, 0.556, 4.996], [8.374, 0.331, 5.446], [9.997, 4.732, 0.351], [10.474, 3.351, 4.971], [5.504, 0.081, 6.242], [7.097, 3.917, 6.498], [2.412, 1.088, 7.582], [5.717, 5.94, 10.094], [7.154, 2.392, 3.305], [10.233, 9.786, 10.4], [0.765, 6.212, 5.475], [4.649, 3.378, 1.568]], "O": [[2.882, 0.075, 1.025], [5.37, 4.113, 5.425], [6.703, 1.428, 5.046], [9.779, 6.987, 4.466], [7.31, 9.172, 2.247], [5.237, 6.194, 8.13], [2.105, 10.946, 9.321], [8.058, 8.406, 7.886], [2.883, 3.163, 0.582], [3.651, 5.167, 2.584], [1.985, 10.631, 3.642], [8.305, 0.74, 2.45], [6.302, 4.017, 2.52], [10.749, 4.671, 6.526], [4.205, 1.6, 6.688], [0.473, 4.92, 3.712], [10.57, 7.497, 7.031], [4.627, 10.283, 4.413], [5.518, 9.758, 10.609], [10.806, 1.885, 3.539], [10.277, 10.41, 8.401], [10.429, 5.238, 9.408], [3.288, 2.623, 3.364], [0.827, 5.836, 1.004], [0.357, 3.137, 0.976], [2.69, 8.202, 8.796], [4.195, 7.872, 3.264], [9.91, 1.557, 6.144], [8.561, 3.247, 0.778], [8.207, 9.485, 10.659], [0.122, 0.267, 0.666], [8.946, 6.156, 1.664], [7.57, 0.378, 7.4], [7.812, 5.974, 6.686], [7.3, 9.302, 5.346], [2.117, 5.407, 8.593], [10.911, 7.992, 9.664], [9.889, 10.075, 4.641], [5.968, 6.786, 1.056], [7.8, 6.314, 10.008], [3.632, 5.959, 10.667], [2.462, 8.349, 0.57], [1.446, 7.969, 3.313], [7.989, 3.184, 8.185], [5.573, 1.355, 1.994], [6.666, 6.553, 3.948], [2.383, 2.739, 8.911], [5.465, 3.847, 10.48], [1.717, 10.414, 6.419], [4.702, 7.532, 5.753], [1.972, 7.759, 6.169], [8.357, 3.794, 4.652], [1.54, 2.336, 5.985], [10.284, 8.855, 1.632], [10.756, 2.285, 9.307], [2.867, 5.234, 5.623], [7.472, 0.918, 10.173], [5.358, 9.58, 7.701]], "Zn": [[3.313, 4.164, 9.841], [7.124, 5.649, 2.265], [8.302, 5.788, 4.75], [9.102, 9.826, 2.833]]}}, "structure_relaxed_by_dft": {"cubic_cell_side_angstrom": 10.927, "positions_angstrom": {"In": [[0.975, 8.971, 7.825], [3.415, 3.167, 5.445], [6.022, 8.628, 3.789], [3.499, 9.621, 10.148], [9.157, 8.533, 5.954], [1.344, 9.595, 1.86], [6.263, 7.553, 6.987], [10.735, 6.868, 2.582], [9.265, 1.317, 8.138], [7.902, 7.666, 0.62], [0.668, 3.821, 8.179], [9.141, 6.43, 8.306], [6.972, 9.982, 8.893], [1.703, 4.082, 2.239], [6.786, 10.82, 0.94], [1.582, 6.719, 10.124], [2.867, 8.892, 4.697], [9.905, 1.739, 1.667], [3.766, 6.963, 1.491], [7.243, 2.916, 10.081], [3.742, 0.633, 2.845], [4.584, 5.825, 4.381], [1.56, 1.583, 10.634], [3.315, 6.587, 7.318], [0.649, 0.585, 4.989], [8.339, 0.426, 5.281], [9.894, 4.696, 0.343], [10.427, 3.383, 4.947], [5.539, 0.096, 6.208], [7.059, 3.728, 6.37], [2.454, 1.048, 7.577], [5.706, 5.898, 10.066], [7.154, 2.458, 3.196], [10.204, 9.75, 10.304], [0.728, 6.239, 5.463], [4.592, 3.394, 1.583]], "O": [[2.876, 0.081, 0.991], [5.271, 4.175, 5.509], [6.695, 1.65, 5.071], [9.699, 7.067, 4.463], [7.31, 9.127, 2.208], [5.198, 6.182, 8.13], [2.032, 10.816, 9.272], [8.002, 8.3, 7.836], [2.832, 3.134, 0.61], [3.564, 5.178, 2.584], [1.994, 10.598, 3.616], [8.299, 0.721, 2.57], [6.142, 4.098, 2.65], [10.664, 4.688, 6.525], [4.224, 1.6, 6.677], [0.422, 4.942, 3.7], [10.518, 7.449, 7.024], [4.656, 10.302, 4.381], [5.505, 9.746, 10.549], [10.89, 1.944, 3.51], [10.186, 10.316, 8.271], [10.403, 5.159, 9.362], [3.276, 2.616, 3.369], [0.79, 5.793, 1.005], [0.301, 3.116, 0.938], [2.721, 8.12, 8.771], [4.175, 7.925, 3.22], [9.852, 1.605, 6.083], [8.434, 3.2, 0.886], [8.184, 9.417, 10.569], [0.104, 0.238, 0.683], [8.893, 6.101, 1.686], [7.543, 0.34, 7.295], [7.733, 5.833, 6.678], [7.306, 9.382, 5.251], [2.119, 5.33, 8.549], [10.913, 7.964, 9.629], [9.908, 10.075, 4.638], [5.96, 6.797, 1.039], [7.814, 6.18, 9.976], [3.622, 5.908, 10.64], [2.439, 8.31, 0.566], [1.435, 7.936, 3.321], [7.931, 3.117, 8.137], [5.592, 1.381, 1.949], [6.627, 6.577, 3.969], [2.418, 2.662, 8.914], [5.43, 3.809, 10.462], [1.753, 10.376, 6.379], [4.647, 7.516, 5.715], [1.956, 7.76, 6.166], [8.347, 3.83, 4.545], [1.527, 2.359, 6.052], [10.222, 8.769, 1.601], [10.736, 2.207, 9.239], [2.788, 5.236, 5.585], [7.521, 0.894, 10.128], [5.331, 9.518, 7.647]], "Zn": [[3.318, 4.116, 9.812], [7.078, 5.655, 2.292], [8.271, 5.819, 4.766], [9.093, 9.7, 2.871]]}}, "run_times": ["melt and quench on the learned potential PET-MAD-S 1.6 (with VASP's single points, to correct its pressure), 5 runs (98 atoms): 3,172 to 5,233 s each on 16 vCPUs (AMD EPYC).", "r²SCAN+rVV10 relaxation in VASP, 6 runs (98 atoms): 1,559 to 4,232 s each on 16 vCPUs (AMD EPYC, Intel Xeon).", "r²SCAN response to a field in VASP, 4 runs (98 atoms): 1,906 to 2,828 s each on 16 vCPUs (AMD EPYC).", "r²SCAN+rVV10 force constants in VASP, 4 runs (98 atoms): 1,365 to 2,464 s each on 16 vCPUs (AMD EPYC).", "r²SCAN+rVV10 elastic constants in VASP, 6 runs (98 atoms): 2,351 to 3,482 s each on 16 vCPUs (AMD EPYC, Intel Xeon).", "HSE06 levels in VASP, 4 runs (98 atoms): 293 to 354 s each on 16 vCPUs (AMD EPYC, Intel Xeon).", "r²SCAN optical spectrum in VASP, 4 runs (98 atoms): 1,198 to 1,470 s each on 16 vCPUs (AMD EPYC, Intel Xeon).", "melt and quench on the learned potential PET-MAD-S 1.6 (98 atoms): 2,167 s on 16 vCPUs (Intel Xeon)."]}